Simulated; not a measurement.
{"formula": "LaIrO5", "space_group": "P-1", "property": "magnetic moments under pressure", "method": {"name": "r²SCAN, from cells of slightly less and more volume with the shape and atoms relaxed, at 0 K", "program": "dft", "known_error": "In our tests of r²SCAN on three strongly magnetic metals, the net moment's fall with pressure was within 12% of the measured one in two of them, but three times too small in YFe₂, and in 29 crystals whose d ln m/d ln V was 1 or more, another meta-GGA found no magnetic order in half, and typically differed by a factor of two in the rest."}, "notes": ["The values leave out spin–orbit coupling.", "The remaining notes are on the crystal's structure and ground state.", "Without a U, r²SCAN can turn an insulating oxide or halide with moments into a metal.", "r²SCAN can give a metal moments that are too large, or that the real one lacks, and can choose the wrong order."], "caution": "The crystal's structure or ground state is in some doubt; see the notes after the results.", "values": {"log_moment_slope_with_log_volume": 0.01, "hydrostatic_bulk_modulus_GPa": 61.6}, "structure": {"cell": {"a": 5.615, "b": 5.684, "c": 7.522, "alpha": 69.73, "beta": 70.06, "gamma": 71.66}, "sites": [["La", "2i", 0.4409, 0.5568, 0.2487], ["Ir", "1a", 0, 0, 0], ["Ir", "1b", 0, 0, 0.5], ["O", "2i", 0.0112, 0.8665, 0.2823], ["O", "2i", 0.2059, 0.2188, 0.336], ["O", "2i", 0.2488, 0.1767, 0.9385], ["O", "2i", 0.2614, 0.7058, 0.9625], ["O", "2i", 0.2987, 0.7325, 0.5323]], "relaxed_in": "r²SCAN", "starting_structure": "a calculated one from the Alexandria database"}, "ground_state": {"method": "r²SCAN", "program": "dft", "energy_above_hull_meV_per_atom": 147, "magnetic_order": "antiferromagnetic", "kind_of_order_is_decided_in_this_method": false}, "notes_on_the_results": {"notes": ["With 2% less and more volume (steps of 0.02 in ln V), and the shape and atoms relaxed, in the same magnetic order, the pressure changes by +1.12 and −1.34 GPa, which is a bulk modulus of 61.6 GPa. Each 1% of volume changes a by 0.14%, b by 0.05% and c by 0.38%, and the angles too.", "The integral of the spin density's size, which is 0.28 μB per atom, changes by −0.13% when squeezed and by −0.11% when stretched, so d ln m/d ln V is 0.01.", "The remaining notes are on the crystal's structure and ground state.", "The crystal's relaxation began in space group C2/c with 14 atoms in the primitive cell, and didn't keep that symmetry.", "The magnetic order is undecided, since the lowest states are too close to rank with confidence.", "Against the structure on which the magnetic orders were first compared, the lowest one's relaxation strains the crystal by up to 2.5% and shifts atoms by up to 0.52 Å.", "The ground state leaves out spin–orbit coupling, which is strong on Ir, and can change or remove the moments, and with them the order and any gap.", "A further run with spin–orbit coupling ended with markedly other moments than the ground state's, which may or may not be the coupling's doing."]}, "run_times": {"this_property": ["r²SCAN relaxation in a fixed cell, 11 runs (28 atoms, 240 k-points, spin-polarised): from 2.2 min to 5.4 min (both of those: 4 steps) on 16 vCPUs, summing to 35 min."]}}